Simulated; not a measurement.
{"formula": "Y2RuGaC", "space_group": "P4/mmm", "property": "electric field gradients and quadrupole couplings", "method": {"name": "r²SCAN", "program": "dft", "known_error": "In our tests on 74 crystals, 83 quadrupole couplings of various elements lay typically 10% from the measured ones, and within 25% four times in five, though small ones can be far off."}, "notes": ["The gradients are for atoms at rest. Vzz is the tensor's principal value of largest size. A coupling is the size of eQVzz/h, for the isotope's tabulated quadrupole moment Q (Stone, IAEA, INDC(NDS)-0833, 2021)."], "caution": "Some of these results are doubtful; see the notes after them.", "values": {"sites": {"Y": {"Vzz_1e21_V_per_m2": -15.0, "asymmetry": 0.63}, "Ru": {"Vzz_1e21_V_per_m2": -23.5, "asymmetry": 0.0, "isotope": "101Ru", "quadrupole_coupling_size_MHz": 261, "highest_NQR_line_MHz": 78.4}, "Ga": {"Vzz_1e21_V_per_m2": -4.67, "asymmetry": 0.0, "Vzz_axis": "along c", "isotope": "69Ga", "quadrupole_coupling_size_MHz": 19.3, "highest_NQR_line_MHz": 9.65}, "C": {"Vzz_1e21_V_per_m2": -3.24, "asymmetry": 0.0}}}, "structure": {"cell": {"a": 4.938, "c": 3.886}, "sites": [["Y", "2e", 0, 0.5, 0.5], ["Ru", "1a", 0, 0, 0], ["Ga", "1c", 0.5, 0.5, 0], ["C", "1b", 0, 0, 0.5]], "relaxed_in": "r²SCAN", "starting_structure": "a calculated one from the Alexandria database"}, "ground_state": {"method": "r²SCAN", "program": "dft", "energy_above_hull_meV_per_atom": 59, "magnetic_order": "none"}, "notes_on_the_results": {"notes": ["By Löwdin's projections, Ga's p orbital along the axis of Vzz holds 0.84 electrons, and the two across it 0.78 each on average. These counts move charge from anions to cations, so they compare only between sites with like neighbours, and to about 0.03 electron. In our tests an imbalance of under 0.2 electron followed the gradient poorly.", "At Y, Ru and C, a coarser mesh of k-points may change the gradient by up to a quarter, or by 0.04 × 10²¹ V/m² where it is small."]}, "run_times": {"this_property": ["r²SCAN single point with electric field gradients, 2 runs (5 atoms): 15 s (1,936 k-points) and 27 s (4,032 k-points) on 4 vCPUs (AMD EPYC).", "r²SCAN single point (5 atoms, 882 k-points): 12 s on 4 vCPUs (AMD EPYC).", "Together these used 3.6 vCPU-minutes."]}}